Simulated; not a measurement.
{"formula": "MgMnVO4", "space_group": "C222_1", "property": "band gap", "method": {"name": "HSE06, without phonons or spin–orbit coupling", "program": "dft", "known_error": "In our tests on 44 magnetic insulators of 3d metals, HSE06 missed the measured gap, mostly an edge of absorption, by 0.7 eV on average, and was usually too wide."}, "notes": ["Whether the gap is direct is judged in the zone of the magnetic cell, which is twice as large as the crystal's primitive cell and folds its bands.", "Excitations within a partly filled d shell can absorb light far below this gap.", "The remaining notes are on the crystal's structure and ground state.", "r²SCAN+U can choose the wrong magnetic order, or give one to a crystal that really has none.", "With a U, an order of the d orbitals can distort a crystal far more than it really does."], "structure": {"cell": {"a": 8.303, "b": 8.592, "c": 8.548}, "sites": [["Mg", "8c", 0.1277, 0.1273, 0.1281], ["Mn", "4a", 0.7525, 0, 0], ["Mn", "4b", 0, 0.7533, 0.25], ["V", "8c", 0.1245, 0.3726, 0.3785], ["O", "8c", 0.1061, 0.3699, 0.1411], ["O", "8c", 0.1174, 0.1482, 0.3682], ["O", "8c", 0.1233, 0.3898, 0.6045], ["O", "8c", 0.1542, 0.1127, 0.8782]], "relaxed_in": "r²SCAN+U (U = 1.7 eV on Mn and 1 eV on V)", "starting_structure": "a guess, made by putting other elements into another crystal's structure, and relaxing or resizing it with learned potentials"}, "values": {"band_gap_eV": 2.67, "gap_type": "indirect, but nearly direct", "least_direct_gap_eV": 2.68, "sizes_of_the_largest_moments_within_atomic_spheres_μB": {"Mn": 4.03, "V": 0.83}}, "ground_state": {"method": "r²SCAN+U", "program": "dft", "energy_above_hull_meV_per_atom": 0, "band_gap_eV": 1.26, "magnetic_order": "antiferromagnetic"}, "notes_on_the_results": {"notes": ["The remaining notes are on the crystal's structure and ground state.", "The crystal's relaxation began in space group P4_122 with 28 atoms in the primitive cell, and didn't keep that symmetry."]}, "run_times": {"this_property": ["HSE06 single point with band energies (56 atoms, 12 k-points, bands at 8 k-points, spin-polarised): 3.1 min on 32 vCPUs (AMD EPYC)."]}}